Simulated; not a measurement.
{"formula": "Sr2Rh2O7", "space_group": "Fd-3m", "property": "magnetic ground state among collinear orders", "method": {"name": "r²SCAN", "program": "dft", "known_error": "On oxides and halides that come out as metals without a U in our tests, it told rightly whether a magnet has a net moment or is an antiferromagnet in 25 of 44, and gave moments to 32 of 38 that have no magnetic order. Its competing phases and elements may have used any of our builds. Put on one zero, their energies agreed within 0.13 meV per atom in nine of ten, but about one magnetic run in fifty ended in another state."}, "notes": ["The moments are spins alone, and a site's is that within a sphere whose radius is about 0.4 of its atom's shortest bond. That holds only a third to three quarters of a 4d or 5d ion's spin.", "A label such as O1 counts that element's sites, in the structure's order.", "Without a U, r²SCAN can turn an insulating oxide or halide with moments into a metal.", "r²SCAN can give a metal moments that are too large, or that the real one lacks, and can choose the wrong order."], "caution": "Some of these results are doubtful; see the notes after them.", "structure": {"origin_choice": 2, "cell": {"a": 10.438}, "sites": [["Sr", "16c", 0, 0, 0], ["Rh", "16d", 0.5, 0.5, 0.5], ["O", "8a", 0.125, 0.125, 0.125], ["O", "48f", 0.432, 0.125, 0.125]], "relaxed_in": "r²SCAN", "starting_structure": "a calculated one from the Alexandria database"}, "values": {"magnetic_order": "ferromagnetic", "kind_of_order_is_decided_in_this_method": true, "net_moment_μB_per_formula_unit": 4.0, "magnetisation_T": 0.33, "site_moments_μB": {"Rh": 0.82, "O1": 0.31, "O2": 0.26}, "spin_polarisation_at_fermi_level_percent": -100, "whole_band_gap_of_the_insulating_spin_eV": 1.61, "list_of_orders": [{"order": "parallel spins", "energy_meV_per_magnetic_atom": 0}, {"order": "spins opposed in 1/4 of the Rh–Rh pairs at 3.69 Å and half at 6.39 Å", "energy_meV_per_magnetic_atom": 21}, {"order": "spins opposed in 1/3 of the Rh–Rh pairs at 3.69 Å and 2/3 at 6.39 Å", "energy_meV_per_magnetic_atom": 39}, {"order": "spins opposed in 2/3 of the Rh–Rh pairs at 3.69 Å and 2/3 at 6.39 Å", "energy_meV_per_magnetic_atom": 61}]}, "ground_state": {"method": "r²SCAN", "program": "dft", "energy_above_hull_meV_per_atom": 79}, "notes_on_the_results": {"notes": ["By their coarse meshes of k-points, the list's energies can be several meV off.", "The polarisation is averaged over about 0.1 eV, and is negative since it favours the minority spin.", "This is the lowest state found from 14 collinear starts. The list's distances and energies, per Rh, are from rougher runs with fewer k-points, on the structure relaxed from parallel spins. With the two compared states relaxed and with the full k-points, the best other state lies 16.5 meV per Rh higher. The list leaves out further states, from +67 up.", "The Rh ions lie on a symmetry axis and, by a rough count from the net moment, may have their d level partly filled. Uniform strains that split it led to no clearly lower state, but no run started from a Jahn–Teller distortion that alternates from ion to ion. So r²SCAN could have missed a gap that needs such a distortion, or an order of the orbitals or charges.", "It is a half-metal, with its gap in the majority spin.", "The ground state leaves out spin–orbit coupling, which is strong on Rh, and can change or remove the moments, and with them the order and any gap."]}}